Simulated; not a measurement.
{"formula": "CaMg2BiP", "space_group": "P3m1", "property": "relaxed structure and formation energy", "method": {"name": "r²SCAN+rVV10", "program": "our DFT code", "known_error": "On compounds with a large volume per atom in our tests, it missed measured formation enthalpies by 0.06 eV per atom and volumes by 1.7% on average. Its competing phases and elements may have used any of our builds. Put on one zero, their energies agreed within 0.13 meV per atom in nine of ten, but about one magnetic run in fifty ended in another state."}, "notes": ["A learned potential took the relaxation's first steps, and DFT finished it. No distortion of lower symmetry was looked for, except any that an order of spins or orbitals brings, so the crystal may be unstable against one.", "The values with spin–orbit coupling rest on a further run, with no atom moved. All the others leave it out. In our tests on six compounds, our DFT code and VASP differed by 0.01 eV per atom on average in the coupling's effect on the formation energy.", "The hull is built from a list of measured and predicted phases of these elements, in the same method. Most of those were relaxed by a learned potential and then loosely by DFT, which in a few left the potential's cell as it was.", "Without spin–orbit coupling, which lowers free atoms of Tl, Pb, Bi and Po, the cohesive energy is too high.", "A label such as Mg1 counts that element's sites, in the structure's order.", "Our list of phases has no other structure of this formula, so none was compared.", "Without spin–orbit coupling, the gap in r²SCAN+rVV10 of a compound of Pb, Bi or Po can be far wider than the real one, as it is in PbTe and Bi₂Te₃.", "With spin–orbit coupling a gap in r²SCAN+rVV10 is usually too narrow, so it needn't be nearer the real one than the gap without."], "values": {"formation_energy_eV_per_atom": -0.856, "energy_above_hull_meV_per_atom": 65, "cohesive_energy_eV_per_atom": 3.24, "band_gap_eV": 0.99, "gap_is_direct": false, "least_direct_gap_eV": 1.21, "density_g_per_cm3": 4.3, "volume_Å3_per_atom": 25.35, "magnetic_order": "none", "formation_energy_with_spin_orbit_eV_per_atom": -0.844, "band_gap_with_spin_orbit_eV": 0.44, "least_direct_gap_with_spin_orbit_eV": 0.68, "dimensions_of_bonding": 3, "is_polar": true, "nearest_neighbours_Å": {"Mg–P": 2.6, "Mg–Bi": 2.81, "Ca–P": 3.1}, "neighbours": {"Ca": "3 P at 3.10 Å and 3 Bi at 3.21 Å", "Mg1": "3 P at 2.68 Å and 1 Bi at 2.99 Å [MgP₃Bi tetrahedron, angles 105 to 113°]", "Mg2": "1 P at 2.60 Å and 3 Bi at 2.81 Å [MgPBi₃ tetrahedron, angles 106 to 113°]", "Bi": "4 Mg (3 at 2.81 and 1 at 2.99 Å) and 3 Ca at 3.21 Å", "P": "4 Mg (1 at 2.60 and 3 at 2.68 Å) and 3 Ca at 3.10 Å"}, "shortest_distances_of_other_pairs_Å": {"Mg–Mg": 3.2, "Ca–Mg": 3.54}, "lowest_mixture_of_other_formulas": [{"formula": "CaMg2Bi2", "space_group": "P-3m1", "share_of_atoms": 0.5, "formation_energy_eV_per_atom": -0.698, "structure_is_from": "the Materials Project"}, {"formula": "CaMg2P2", "space_group": "P-3m1", "share_of_atoms": 0.5, "formation_energy_eV_per_atom": -1.144, "structure_is_by_analogy": true}], "energy_above_that_mixture_meV_per_atom": 65}, "structure": {"cell": {"a": 4.475, "c": 7.311}, "sites": [["Ca", "1a", 0, 0, 0], ["Mg", "1b", "1/3", "2/3", 0.3309], ["Mg", "1c", "2/3", "1/3", 0.5899], ["Bi", "1b", "1/3", "2/3", 0.7403], ["P", "1c", "2/3", "1/3", 0.2336]], "relaxed_in": "r²SCAN+rVV10", "before_relaxation": {"source": "a calculated one from the Open Quantum Materials Database", "space_group": "P3m1", "cell": {"a": 4.505, "c": 7.36}, "sites": [["Ca", "1a", 0, 0, 0], ["Mg", "1b", "1/3", "2/3", 0.3287], ["Mg", "1c", "2/3", "1/3", 0.5859], ["Bi", "1b", "1/3", "2/3", 0.7395], ["P", "1c", "2/3", "1/3", 0.2304]]}}, "notes_on_the_results": {"notes": ["Through its 3 P, Ca shares edges with 3 Mg, and corners with 6 Ca (Ca–P–Ca 93°) and 6 Mg. Through its 3 P, Mg1 shares edges with 3 Ca, and corners with 3 Ca and 9 Mg (Mg–P–Mg 75 to 113°). Through its 1 P, Mg2 shares corners with 3 Ca and 3 Mg (Mg–P–Mg 75°). That count leaves out Bi.", "The formation energy is relative to fcc Ca, hcp Mg, rhombohedral Bi and black P (measured enthalpies usually start from red P or else from white P, which lies higher).", "No moments survive from a start with parallel spins.", "The band gap is indirect, from Γ to M. The least direct gap lies at Γ."]}, "run_times": {"relaxation_and_ground_state": ["The learned potential PET-MAD, first guess at the structure, which DFT may not use (5 atoms): 14 s on 4 vCPUs (AMD EPYC).", "Our DFT code, r²SCAN+rVV10 single point, 3 runs (5 atoms): from 8 s (75 k-points) to 9 s (375 k-points) on 4 vCPUs (AMD EPYC), summing to 26 s.", "Our DFT code, r²SCAN+rVV10 relaxation (5 atoms, 196 k-points, 5 steps): 17 s on 4 vCPUs (AMD EPYC).", "Our DFT code, r²SCAN+rVV10 single point with band energies, 2 runs (5 atoms, 100 k-points): 7 s (bands at 26 k-points) and 8 s (bands at 69 k-points) on 4 vCPUs (AMD EPYC).", "Our DFT code, r²SCAN+rVV10+SOC single point with band energies (5 atoms, 75 k-points, bands at 9 k-points): 9 s on 4 vCPUs (AMD EPYC).", "Our DFT code, r²SCAN+rVV10+SOC single point with band energies (5 atoms, 75 k-points, with a search for the band edges over many further k-points): 7 s on 16 vCPUs (AMD EPYC).", "Together these used 7.3 vCPU-minutes."]}}